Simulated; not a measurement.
{"material": "amorphous Si₇₅La₁₁Ba₈K₆ oxide", "nominal_atomic_percent": {"Ba": 2.88, "K": 2.16, "La": 3.96, "O": 63.96, "Si": 27.03}, "how_its_cells_were_made": "The learned potential PET-MAD-S 1.6 cooled 6 melts of about 100 atoms (starting temperature 3900 to 4500 K) at 85 to 99 K/ps, with its pressure corrected to DFT's, to 45% of their starting temperature, and then to 300 K in a few ps. VASP, in r²SCAN+rVV10 without spin, then relaxed each glass's atoms and volume at 0 K. Springs kept the hot anions from pairing. So fast a quench leaves more disorder than a real glass has, and the composition may really crystallise or unmix.", "cells": 6, "density": {"method": "The volume that VASP's r²SCAN+rVV10 gave after the learned potential's quench.", "known_error": "It was 4% from the measured density (root mean square) in 45 oxide glasses and dense films.", "g_per_cm3": 3.18}, "thermal_conductivity": {"method": "Calculated by the harmonic theory of Allen and Feldman, in r²SCAN+rVV10 without spin, by our plane-wave PAW DFT code. That relaxed each cell's atoms again at its volume, to 0.003 eV/Å, and found its force constants by perturbation theory, at 500 eV and Γ. They were interpolated to 4×4×4 wavevectors, with the long-ranged forces of the Born charges. A mode's diffusivity sums its couplings to the others by the heat flux, and we gave that sum's delta function a Gaussian's standard deviation of 1.3 to 1.4 meV, which is four spacings of the lower half of the modes. The modes have Bose–Einstein statistics, and the structure is frozen at every temperature. Anharmonicity, the long free paths of sound waves, any electrons' heat and a film's interfaces are left out.", "known_error": "It usually reads low, and it failed its check on films. For about 55 bulk oxide glasses at room temperature, it gave a median 0.8 of the measured value, and 0.65 to 1.1 for eight in ten. About a quarter of those were measured as diffusivities, which we multiplied by our own heat capacities. For 19 oxide and nitride films the median was 0.8 too, but that range was 0.5 to 1.6, and it predicted the changes between one laboratory's films no better than assuming none. In–Zn and In–Ga–Zn oxides read 0.45 to 0.75, and no oxide of Hf or Zr could be checked. Other temperatures are nearly unchecked, and the cold values can be much lower still, as Si₃N₄'s was at 100 K.", "numerical_tests": "In tests on three to fourteen oxide cells each, other k-points, a higher cutoff or HSE06 moved the value at 300 K by under 2%. Twice the atoms moved Al₂O₃'s by 2%, and SiO₂'s by −1 ± 8%. VASP's force constants, with our own sum, agreed within 3% in two cells.", "cautions": ["Some of these results are doubtful; see the notes after them."], "at_300_k_w_per_m_k": 0.682, "its_standard_error_over_the_cells": 0.02, "by_cell_at_300_k_w_per_m_k": {"1": 0.692, "2": 0.699, "3": 0.722, "4": 0.707, "5": 0.656, "6": 0.616}, "thermal_diffusivity_at_300_k_mm2_per_s": 0.381, "by_temperature_w_per_m_k": {"100 K": 0.358, "150 K": 0.481, "200 K": 0.569, "250 K": 0.633, "300 K": 0.682, "400 K": 0.751, "500 K": 0.794, "600 K": 0.823}, "notes_on_the_results": {"cautions": ["In cells 3, 4 and 5, some interpolated modes away from Γ are imaginary, and are left out."]}}, "minimum_thermal_conductivity": {"method": "Cahill and Pohl's formula, for comparison, with the speeds of sound from Voigt's averages of VASP's r²SCAN+rVV10 elastic constants. For those a learned potential proposed how the ions follow a strain.", "known_error": "For about 75 oxides and nitrides, the value at 300 K was a median 1.0 times the measured one, and 0.7 to 1.6 for eight in ten. Such cells' Young's moduli average about a fifth under the measured ones, so the speeds are probably a tenth low.", "longitudinal_and_transverse_speeds_km_per_s": [4.66, 2.67], "at_300_k_w_per_m_k": 0.84, "at_high_temperature_w_per_m_k": 0.92}, "thermodynamics": {"method": "Our harmonic sums over the same r²SCAN+rVV10 modes of our DFT code, at constant volume.", "known_error": "They weren't checked against measurements. They leave out anharmonicity, expansion, the glass transition and the configurational entropy.", "heat_capacity_j_per_g_k": {"100 K": 0.235, "150 K": 0.344, "200 K": 0.432, "250 K": 0.505, "300 K": 0.565, "400 K": 0.655, "500 K": 0.715, "600 K": 0.756}, "vibrational_entropy_at_300_k_j_per_k_and_mole_of_atoms": 17.2, "zero_point_energy_mev_per_atom": 93.0}, "vibrations": {"method": "Our sums over the same harmonic r²SCAN+rVV10 modes and Allen–Feldman diffusivities of our DFT code, with the cells pooled. A participation ratio is 1 where all atoms share a mode's energy equally.", "known_error": "They weren't checked against measurements. In four cells of various glasses, VASP's wavenumbers agreed within about 5 cm⁻¹ (root mean square). So small a cell describes the lowest band poorly, and overstates a localised mode's participation ratio.", "columns": ["per cent of the modes", "their mean diffusivity in mm²/s", "per cent of the conductivity at 300 K", "their mean participation ratio at Γ", "per cent of the infrared intensity at Γ, by the Born charges of every cell"], "by_wavenumber_per_cm": {"0 to 100": [10.0, 0.573, 23.3, 0.19, 0.8], "100 to 200": [13.9, 0.483, 26.5, 0.38, 2.2], "200 to 300": [12.2, 0.369, 16.5, 0.42, 3.1], "300 to 400": [12.2, 0.343, 13.6, 0.43, 4.9], "400 to 500": [11.9, 0.311, 10.5, 0.44, 11.5], "500 to 600": [5.4, 0.212, 2.8, 0.35, 2.9], "600 to 700": [4.4, 0.224, 1.9, 0.32, 2.4], "700 to 800": [5.7, 0.214, 1.9, 0.25, 4.3], "800 to 900": [3.9, 0.102, 0.5, 0.15, 6.8], "900 to 1000": [6.4, 0.117, 0.7, 0.13, 25.9], "1000 to 1100": [8.5, 0.226, 1.3, 0.22, 25.1], "1100 to 1200": [4.9, 0.237, 0.6, 0.14, 9.0], "1200 to 1300": [0.6, 0.147, 0.0, 0.04, 1.1]}}, "dielectric_response": {"method": "Perturbation theory in r²SCAN+rVV10 by our DFT code, on a shifted 2×2×2 mesh, with the ions' part from the harmonic modes at Γ. One soft mode can dominate that part in a cell, so these are medians over every cell.", "known_error": "These weren't themselves checked against measurements. In 356 oxide cells both constants were a median 2% above those of a method in VASP, whose static constant erred by about 25% against measured oxides. That one was 1.6 to 1.8 times too high for five of nine films with much La or Zr, and only 0.4 to 0.6 of the four highest measured constants, those of Nb₂O₅, SrTa₂O₆, LaLuO₃ and a bismuth borate.", "electronic_dielectric_constant": 2.52, "static_dielectric_constant": 7.72, "mean_born_charges_e": {"Ba": 2.61, "K": 1.21, "La": 3.76, "O": -1.74, "Si": 3.2}}, "run_times": ["r²SCAN+rVV10 relaxation, perturbation theory with a field and Allen–Feldman sums in our DFT code, 6 runs (100 atoms): 456 to 514 s each on 16 vCPUs (AMD EPYC)."]}